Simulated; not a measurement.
{"step": "CH3OH* → CH3O* + H*", "covered_by": "tmm*, 3 in the cell, or 2.9 a nm²", "abbreviations": {"tmm": "trimethylenemethane, C4H6"}, "face": "Ru(0001)", "about": "Part of a network of reactions for the thermal atomic layer deposition of Ru on itself. The slab was cut from the crystal at rev-vdW-DF2's lattice (a = 2.711, c = 4.276 Å), and is 6.4 Å thick, with its lowest 50% of atoms held. In rev-vdW-DF2's tests of this slab with Cl, CO and an adatom, a finer k-mesh than the energies' moved an energy of adsorption by up to 0.01 eV (0.5%), a wider cell (where the site was the same) by 0.01 eV (0.6%), and more held layers by 0.07 eV (3.3%), where the percentages are of those energies' mean size.", "method": "Plane-wave PAW DFT in our DFT code. rev-vdW-DF2 made the structures and vibrations, from starts that learned potentials proposed, and r²SCAN+rVV10, optB88-vdW and RPBE are single points on those structures. optB88-vdW is close kin to rev-vdW-DF2, so their agreement shows little. RPBE has no dispersion, so it binds large fragments too weakly, to the slab and to each other. A star marks what is adsorbed. Energies are electronic, with no zero-point energy unless they say so. PET-MAD ran with D3 dispersion. The slab is Ru64, with its lowest 32 atoms held, in a cell of 1.02 nm² by 25 Å, with a dipole correction. Its k-mesh is 2×2 shifted for structures and 3×3 shifted for energies, which are extrapolated from a Gaussian smearing of 0.2 eV. Each energy had a search for lower electronic states. rev-vdW-DF2's also tested for a magnet, and the other methods have spin only where it found one. In a bond or a structure the slab's atoms are marked (s) and the layer's (l), and z is from the slab's highest atom under the layer alone. Atoms count as bonded within 1.22 times the sum of their covalent radii plus 0.1 Å, and hollows of different stacking aren't told apart. Wavenumbers are with the slab held still, so by the reduced mass the stretch of a bond to one of its atoms is too low, by up to about half where that atom is much the lighter. The layer is held still too, so the stretch of a heavy atom's bond to one of its light atoms can be several times too low. The layer's copies are spectators, and whatever the equation names is added to them. Every structure has that same count, which stay whole on the slab but are arranged anew, and its energy is taken against the layer alone, as its own search arranged it, which needn't be the lowest way. What is added can squeeze the spectators into the rest of a small cell, which can cost more than on a wide face at this coverage. Only a metal atom that is added, bare or in a complex, may bond to spectators, and not if one of its ligands is their like. Any other bond to one counts as another species, and so as another step. Whether such a layer would form, or last at a process's temperature, isn't tested here. Each reactant and product is at its lowest found, in a cell of its own with the whole layer.", "the_layer_alone_in_rev-vdW-DF2": {"copies_by_their_bonds": {"C to 1 Ru (×3)": 2, "C to 1 Ru (×4)": 1}}, "search": "The learned potential PET-MAD began 18 scans and 40 guesses with the bonds half made, tried tops in 64 further arrangements of the spectators, and refined the lowest. DFT tried 3 of its lowest paths, and a lower one may exist. Moves between sites, of the spectators too, are taken to be faster than the step.", "known_errors": ["Against 15 barriers of small molecules on Ru, Rh, Ir and NiAl, derived from measurements (three are those of functionals that match molecular beams, one of them RPBE), the mean absolute error was 0.41 eV (46% of the mean size) in rev-vdW-DF2, 0.50 (55%) in r²SCAN+rVV10, 0.35 (39%) in optB88-vdW and 0.16 (18%) in RPBE. On average rev-vdW-DF2 put the 7 from the gas 0.56 eV (77%) too low, the 5 splittings on the surface 0.29 eV (31%) too low and the 3 recombinations 0.28 eV (22%) too high. In rev-vdW-DF2, 29 differences between them of over 0.2 eV (0.87 on average) were 58% off, and 86% had the right sign. So rev-vdW-DF2 missed our pass mark (0.2 eV and 25%, with differences under 50% off and 85% right in sign). RPBE met it. Trends between faces are barely tested. No measured case had a halogen, a precursor or a large ligand, or was on Mo or a silicide.", "That check is of clean faces. Among spectators only two values were checked, water's binding among O on Ru and CO's barrier to burning among O on Rh (with 0.44 of a layer, against the measured 0.5), and the mean absolute error was 0.18 eV (20% of the mean size) in rev-vdW-DF2, 0.33 (37%) in r²SCAN+rVV10, 0.18 (21%) in optB88-vdW and 0.27 (30%) in RPBE. These are too few for a pass.", "A lower arrangement may exist. A fragment that is no step's reactant has seldom had such a start.", "Of 161 random states and tops on covered faces, a search twice as long from another seed found one lower by over 0.1 eV for 29 (18%), by 1.12 eV at most, and only a higher one for 25. It found one for 1 of the 2 that had none.", "In 14 random cases with no spin in the narrower cells, VASP's r²SCAN+rVV10 gave the saddles' heights over their two ends within 0.008 eV of this program's on average (1.0% of their mean size), and 0.04 eV at worst."], "outcome": "The top is a saddle that was converged on DFT's forces, with a negative curvature along its mode. DFT relaxations from its two sides gave the structures before and after it. Those could stop at 0.05 eV/Å, so either may be a shelf and no true minimum.", "top_above_the_reactants_eV": {"covered": {"rev-vdW-DF2": 0.82, "r²SCAN+rVV10": 0.72, "optB88-vdW": 0.97, "RPBE": 1.73, "range": "1.01 eV, 95% of their mean size (0.25 eV without RPBE)"}, "clean": {"rev-vdW-DF2": 0.74, "r²SCAN+rVV10": 0.8, "optB88-vdW": 0.78, "RPBE": 0.84}}, "top_above_the_free_molecule_eV": {"covered": {"rev-vdW-DF2": 0.56, "r²SCAN+rVV10": 0.42, "optB88-vdW": 0.63, "RPBE": 1.78, "range": "1.36 eV, 160% of their mean size (0.21 eV without RPBE)", "signs": "agree"}, "clean": {"rev-vdW-DF2": -0.02, "r²SCAN+rVV10": -0.11, "optB88-vdW": 0.0, "RPBE": 0.72}}, "top_above_the_products_eV": {"covered": {"rev-vdW-DF2": 1.33, "r²SCAN+rVV10": 1.44, "optB88-vdW": 1.37, "RPBE": 1.19, "range": "0.25 eV, 19% of their mean size (0.11 eV without RPBE)"}, "clean": {"rev-vdW-DF2": 1.43, "r²SCAN+rVV10": 1.57, "optB88-vdW": 1.43, "RPBE": 1.3}}, "reaction_energy_eV": {"covered": {"rev-vdW-DF2": -0.51, "r²SCAN+rVV10": -0.71, "optB88-vdW": -0.4, "RPBE": 0.54, "range": "1.25 eV, 231% of their mean size (0.31 eV without RPBE)", "signs": "differ, but only by RPBE's"}, "clean": {"rev-vdW-DF2": -0.69, "r²SCAN+rVV10": -0.77, "optB88-vdW": -0.65, "RPBE": -0.46}}, "rise_of_the_top_from_the_clean_face_eV": {"rev-vdW-DF2": 0.58, "r²SCAN+rVV10": 0.53, "optB88-vdW": 0.64, "RPBE": 1.06, "range": "0.53 eV, 75% of their mean size (0.11 eV without RPBE)", "signs": "agree"}, "rates": {"about": "By transition-state theory, at kT/h over the highest in free energy of the top and the two sides, with no tunnelling, diffusion or count of equivalent paths. Where two fragments meet, a constant is per site, and is to be multiplied by both coverages. The adsorbate's atoms vibrate harmonically on a rigid slab, with imaginary modes and those under 50 cm⁻¹ raised to that, which understates the entropy of what is loosely bound. They leave out the layer's own vibrations and the entropy of its arrangements.", "°C": [200, 300, 400], "forward": {"rev-vdW-DF2_zero_point_change_to_the_top_eV": -0.19, "rev-vdW-DF2_prefactor_over_the_top_at_300_°C_per_s": "3.4e+10", "log10_rate_constant_per_s": {"rev-vdW-DF2": [3.8, 5.0, 5.8], "r²SCAN+rVV10": [4.8, 5.8, 6.5], "optB88-vdW": [2.3, 3.7, 4.7], "RPBE": [-5.9, -3.0, -1.0], "range": [10.7, 8.8, 7.5], "range_without_RPBE": [2.5, 2.1, 1.8]}}, "backward": {"rev-vdW-DF2_zero_point_change_to_the_top_eV": -0.07, "rev-vdW-DF2_prefactor_over_the_top_at_300_°C_per_s": "1.1e+13", "log10_rate_constant_per_s": {"rev-vdW-DF2": [-0.4, 2.0, 3.7], "r²SCAN+rVV10": [-1.6, 1.0, 2.9], "optB88-vdW": [-0.9, 1.6, 3.4], "RPBE": [1.0, 3.2, 4.7], "range": [2.6, 2.2, 1.8], "range_without_RPBE": [1.2, 1.0, 0.8]}}, "from_the_gas": {"about": "Of an ideal gas that is trapped at every collision, and then either leaves or takes this step, on 15 sites a nm². It assumes a free way to where the path begins, which may be a ready hole in the layer, so the real chance may be orders of magnitude lower.", "collisions_per_site_and_s_at_10_Pa": [14000.0, 13000.0, 12000.0], "log10_chance_per_collision_if_the_way_in_is_free": {"rev-vdW-DF2": [-8.8, -7.9, -7.2], "r²SCAN+rVV10": [-7.3, -6.6, -6.2], "optB88-vdW": [-9.6, -8.5, -7.8], "RPBE": [-21.8, -18.6, -16.4], "range": [14.5, 12.0, 10.2], "range_without_RPBE": [2.3, 1.9, 1.6]}}}, "in_rev-vdW-DF2": {"apart": {"CH3OH*": "it lies clear of the slab", "CH3O*": "O to 2 Ru", "H*": "H to 3 Ru"}, "along_the_path": {"before": {"eV_against_the_top_on_the_structures_mesh": -0.72, "parting_O5–H6_Å": 0.99, "bonded": "it lies clear of the slab"}, "top": {"eV_against_the_top_on_the_structures_mesh": 0.0, "parting_O5–H6_Å": 1.44, "bonded": "O to 1 Ru; H to 2 Ru"}, "after": {"eV_against_the_top_on_the_structures_mesh": -0.33, "parting_O5–H6_Å": 2.14, "bonded": "O to 1 Ru; H to 3 Ru"}}, "at_the_top": {"bonds_to_the_slab_Å": {"O5–Ru(s)": [2.26], "H6–Ru(s)": [1.89, 1.91]}, "own_bonds_Å": {"C1–H2": 1.11, "C1–H3": 1.11, "C1–H4": 1.1, "C1–O5": 1.41}, "bader_charge_e": -0.45, "bader_charges_e": {"C1": 0.51, "H2": -0.01, "H3": -0.02, "H4": 0.0, "O5": -1.01, "H6": 0.07}, "work_function_eV": {"the_layer_alone": 4.04, "with_it": 4.04}, "wavenumbers_cm-1": "912i 120 186 207 251 305 310 480 1011 1101 1125 1172 1390 1427 1446 2810 2889 2918", "to_the_nearest_spectators_Å": ["O5–H(l) 2.09", "O5–H(l) 2.22", "O5–H(l) 2.27"], "structure_Å": "C1 0.00 0.00 3.19; H2 0.84 -0.34 3.82; H3 -0.49 -0.90 2.76; H4 -0.72 0.50 3.86; O5 0.46 0.89 2.20; H6 1.15 0.14 1.18; Ru(s) -0.02 1.04 0.00; Ru(s) 1.37 -1.35 0.01; H(l) -0.70 2.61 2.48; H(l) 1.42 2.86 2.55; H(l) 2.70 0.78 2.53"}}, "notes": ["CH3OH* is bound differently on the clean face (O to 1 Ru), so the two faces' values are of unlike states."], "run_times": ["a search for a fragment's layers with the learned potential PET-MAD (124 atoms): 1,843 s on 16 vCPUs (AMD EPYC).", "anneals by molecular dynamics, and relaxations with a learned potential, and not DFT (94 atoms): 102 s on one shared H100.", "relaxations with a learned potential, and not DFT (94 atoms): 1 s on one shared H100.", "rev-vdW-DF2 relaxation of a slab in our DFT code, 4 runs (94 atoms): 94 to 155 s each on 16 vCPUs (AMD EPYC).", "rev-vdW-DF2 single point on a slab in our DFT code, with a search for lower electronic states, 3 runs (94 to 100 atoms): 31 to 331 s each on 16 vCPUs (AMD EPYC).", "a search for a fragment's poses with the learned potential PET-MAD (70 atoms): 134 s on 16 vCPUs (AMD EPYC).", "a search for a step's saddles with the learned potential PET-MAD, 2 runs (70 to 100 atoms): 313 to 841 s each on 16 vCPUs (AMD EPYC).", "a search for a fragment's poses among spectators with the learned potential PET-MAD (100 atoms): 346 s on 16 vCPUs (Intel Xeon).", "rev-vdW-DF2 search for a saddle and its ends in our DFT code, with the learned potential PET-MAD choosing the steps (100 atoms): 2,597 s on 16 vCPUs (Intel Xeon).", "r²SCAN+rVV10 single point on a slab in our DFT code, with a search for lower electronic states, 2 runs (94 to 100 atoms): 135 to 153 s each on 16 vCPUs (AMD EPYC).", "optB88-vdW single point on a slab in our DFT code, with a search for lower electronic states, 2 runs (94 to 100 atoms): 62 to 70 s each on 16 vCPUs (AMD EPYC).", "RPBE single point on a slab in our DFT code, with a search for lower electronic states, 2 runs (94 to 100 atoms): 39 to 177 s each on 16 vCPUs (AMD EPYC, Intel Xeon).", "rev-vdW-DF2 force constants of an adsorbate by finite differences in our DFT code (100 atoms): 767 s on 16 vCPUs (Intel Xeon)."]}